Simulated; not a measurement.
{"step": "NH3* + I* → NH2* + HI*", "face": "Ir(111)", "about": "Part of a network of reactions for the thermal atomic layer deposition of Ir on itself. The slab was cut from the crystal at rev-vdW-DF2's lattice (a = 3.859 Å), and is 11.1 Å thick, with its lowest 67% of atoms held. In rev-vdW-DF2's tests of this slab with Cl, CO and an adatom, a finer k-mesh than the energies' moved an energy of adsorption by up to 0.02 eV (1.0%), a wider cell (where the site was the same) by 0.05 eV (2.3%), and more held layers by 0.06 eV (2.9%), where the percentages are of those energies' mean size.", "method": "Plane-wave PAW DFT in our DFT code. rev-vdW-DF2 made the structures and vibrations, from starts that learned potentials proposed, and r²SCAN+rVV10, optB88-vdW and RPBE are single points on those structures. optB88-vdW is close kin to rev-vdW-DF2, so their agreement shows little, and RPBE has no dispersion, so it binds large fragments too weakly. A star marks what is adsorbed. Each fragment is alone in its cell on a clean face, where a film that grows is crowded and rough. Energies are electronic, with no zero-point energy unless they say so. The slab is Ir96, with its lowest 64 atoms held, in a cell of 1.03 nm² by 27.5 Å, with a dipole correction. Its k-mesh is 2×2 shifted for structures and 3×3 shifted for energies, which are extrapolated from a Gaussian smearing of 0.2 eV. Each energy had a search for lower electronic states. rev-vdW-DF2's also tested for a magnet, and the other methods have spin only where it found one. Wavenumbers are with the slab held still, so by the reduced mass the stretch of a bond to one of its atoms is too low, by up to about half where that atom is much the lighter. Reactants and products are each at their lowest found, and apart, from runs that aren't among those timed here. Atoms count as bonded within 1.22 times the sum of their covalent radii plus 0.1 Å, and hollows of different stacking aren't told apart.", "search": "The learned potential PET-MAD began 36 scans and 80 guesses with the bonds half made, and refined the lowest. DFT tried 1 of the lowest paths, and a lower one may exist. Moves between sites and conformers are taken to be faster than the step. One calculator jumped between all these structures, which is the likely cause of any warning on its trajectory's energy.", "known_errors": ["Against 15 barriers of small molecules on Ru, Rh, Ir and NiAl, derived from measurements (three are those of functionals that match molecular beams, one of them RPBE), the mean absolute error was 0.41 eV (46% of the mean size) in rev-vdW-DF2, 0.50 (55%) in r²SCAN+rVV10, 0.35 (39%) in optB88-vdW and 0.16 (18%) in RPBE. On average rev-vdW-DF2 put the 7 from the gas 0.56 eV (77%) too low, the 5 splittings on the surface 0.29 eV (31%) too low and the 3 recombinations 0.28 eV (22%) too high. In rev-vdW-DF2, 29 differences between them of over 0.2 eV (0.87 on average) were 58% off, and 86% had the right sign. So rev-vdW-DF2 missed our pass mark (0.2 eV and 25%, with differences under 50% off and 85% right in sign). RPBE met it. Trends between faces are barely tested. No measured case had a halogen, a precursor or a large ligand, or was on Mo or a silicide.", "A random 162 steps were searched again on PET-MAD alone, about three times as hard and from another seed. In rev-vdW-DF2 its top was over 0.1 eV lower (about 14% of a typical barrier) in 24, and that much higher in 11. Only 10 of the lower ones were converged saddles that lead to the products, and those were at most 0.5 eV lower.", "As a test of the program alone, VASP made r²SCAN+rVV10 single points on the same structures for 1099 steps of smaller fragments without spin. Its barriers differed from our DFT code's by a mean 0.004 eV (0.6% of their mean size), and by at most 0.03."], "outcome": "On the lowest proposed path DFT found no saddle, and its products relaxed straight back to the reactants. The path may rise further, so the barrier is a lower bound for it. The top is no stationary point: DFT relaxed it with its reacting coordinates held where PET-MAD's path was highest, and with springs on any other bond within the adsorbate that was about to part.", "top_above_the_reactants_eV": {"rev-vdW-DF2": 2.74, "r²SCAN+rVV10": 2.96, "optB88-vdW": 2.65, "RPBE": 2.66, "range": "0.31 eV, 11% of their mean size (0.31 eV without RPBE)"}, "reaction_energy_eV": {"rev-vdW-DF2": 2.09, "r²SCAN+rVV10": 2.26, "optB88-vdW": 2.05, "RPBE": 2.07, "range": "0.21 eV, 10% of their mean size (0.21 eV without RPBE)", "signs": "agree"}, "rates": {"about": "By transition-state theory, at kT/h over the highest in free energy of the top and the two sides, with no tunnelling, diffusion or count of equivalent paths. Where two fragments meet, a constant is per site, and is to be multiplied by both coverages. The adsorbate's atoms vibrate harmonically on a rigid slab, with imaginary modes and those under 50 cm⁻¹ raised to that, which understates the entropy of what is loosely bound.", "forward": {"rev-vdW-DF2_zero_point_change_to_the_top_eV": -0.23, "rev-vdW-DF2_prefactor_over_the_top_at_300_°C_per_s": "3.5e+13", "log10_rate_constant_per_s": {"r²SCAN+rVV10": [-15.7, -10.5, -6.8], "optB88-vdW": [-12.4, -7.7, -4.5], "RPBE": [-12.4, -7.8, -4.5], "range_without_RPBE": [3.3, 2.8, 2.3]}}, "backward": {"rev-vdW-DF2_zero_point_change_to_the_top_eV": -0.07, "rev-vdW-DF2_prefactor_over_the_top_at_300_°C_per_s": "4.7e+13", "log10_rate_constant_per_s": {"rev-vdW-DF2": [7.5, 8.6, 9.5], "r²SCAN+rVV10": [6.9, 8.1, 9.0], "optB88-vdW": [7.9, 9.0, 9.8], "RPBE": [8.1, 9.1, 9.9], "range": [1.2, 1.0, 0.9], "range_without_RPBE": [1.0, 0.9, 0.8]}}}, "in_rev-vdW-DF2": {"apart": {"NH3*": "N to 1 Ir", "I*": "I to 3 Ir", "HI*": "I to 1 Ir", "NH2*": "N to 2 Ir"}, "along_the_path": {"before": {"eV_against_the_top_on_the_structures_mesh": -2.57, "parting_N1–H3_Å": 1.03, "forming_H3–I5_Å": 3.26, "bonded": "N to 1 Ir; I to 3 Ir"}, "top": {"eV_against_the_top_on_the_structures_mesh": 0.0, "parting_N1–H3_Å": 2.69, "forming_H3–I5_Å": 1.63, "bonded": "N to 1 Ir; I to 1 Ir"}}, "at_the_top": {"bonds_to_the_slab_Å": {"N1–Ir(s)": [1.98], "I5–Ir(s)": [2.69]}, "own_bonds_Å": {"N1–H2": 1.02, "N1–H4": 1.02, "H3–I5": 1.63}, "bader_charge_e": 0.0, "bader_charges_e": {"N1": -0.97, "H2": 0.37, "H3": -0.05, "H4": 0.37, "I5": 0.29}, "work_function_eV": {"clean": 5.75, "with_it": 4.66}, "d_band_centre_of_the_bonded_atoms_when_clean_eV": -2.13, "largest_move_of_a_slab_atom_Å": 0.12, "wavenumbers_cm-1": "346i 88i 22 31 100 109 264 321 407 562 795 1470 2150 3348 3466", "structure_Å": "N1 0.00 0.00 2.03; H2 -0.55 0.75 2.44; H3 2.30 0.49 3.34; H4 -0.21 -0.90 2.46; I5 3.71 -0.03 2.72; Ir(s) 0.48 0.08 0.11; Ir(s) 3.25 0.07 0.07"}}, "run_times": ["a search for a fragment's poses with the learned potential PET-MAD (100 atoms): 77 s on 16 vCPUs (AMD EPYC).", "a search for a step's saddles with the learned potential PET-MAD (101 atoms): 6,377 s on 16 vCPUs (Intel Xeon).", "rev-vdW-DF2 search for a saddle and its ends in our DFT code, with the learned potential PET-MAD choosing the steps (101 atoms): 1,126 s on 16 vCPUs (AMD EPYC).", "rev-vdW-DF2 relaxation of a slab in our DFT code (96 atoms): 58 s on 16 vCPUs (AMD EPYC).", "rev-vdW-DF2 single point on a slab in our DFT code, with a search for lower electronic states, 3 runs (96 to 101 atoms): 30 to 650 s each on 16 vCPUs (AMD EPYC).", "r²SCAN+rVV10 single point on a slab in our DFT code, with a search for lower electronic states, 2 runs (96 to 101 atoms): 206 to 364 s each on 16 vCPUs (AMD EPYC).", "optB88-vdW single point on a slab in our DFT code, with a search for lower electronic states, 2 runs (96 to 101 atoms): 52 to 143 s each on 16 vCPUs (AMD EPYC, Intel Xeon).", "RPBE single point on a slab in our DFT code, with a search for lower electronic states, 2 runs (96 to 101 atoms): 39 to 120 s each on 16 vCPUs (AMD EPYC, Intel Xeon).", "rev-vdW-DF2 force constants of an adsorbate by finite differences in our DFT code (101 atoms): 888 s on 16 vCPUs (Intel Xeon)."]}